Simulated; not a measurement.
{"formula": "Li3ZnGa", "space_group": "P2_1/m", "property": "optical response and colour of a metal", "method": {"name": "r²SCAN", "program": "dft", "known_error": "In our tests on 21 metals, its reflectance near 633 nm missed the measured one by 4 percentage points in the median, but by 19 to 28 in copper, TiN and AuAl₂, and in an earlier test by 38 in VN."}, "notes": ["The spectrum is that of independent particles, without local fields or spin–orbit coupling. The free electrons' damping isn't calculated, but taken as 0.1 eV. The transitions between bands are smeared by 0.1 eV, and their lifetimes, which would smooth peaks and dips, are left out.", "A reflectance is a flat surface's at normal incidence, and the colour is that of its mirror reflection in daylight. They and ε are means over polarisations. The film is free-standing and has that mean ε, and the sunlight is AM1.5G. The sphere is far smaller than the wavelength, and a value for a range is a mean over photon energy. The dip is the lowest clear local minimum from 390 to 750 nm, and its place is only rough.", "The lowest plasmon is taken as the first energy at which ε₁ rises through zero with an ε₂ under 2, or under 5 if that zero is sharp. The strongest peak of energy loss can lie far higher. Over 8 eV ε₁ often grazes zero, so the plasmon can be many eV wide, and another zero could have counted. Its energy hasn't been tested against measurement."], "structure": {"cell": {"a": 5.237, "b": 4.306, "c": 6.786, "beta": 102.9}, "sites": [["Li", "2e", 0.0564, 0.25, 0.347], ["Li", "2e", 0.2531, 0.25, 0.7586], ["Li", "2e", 0.4402, 0.25, 0.1572], ["Zn", "2e", 0.6289, 0.25, 0.559], ["Ga", "2e", 0.8576, 0.25, 0.944]], "relaxed_in": "r²SCAN", "starting_structure": "a calculated one from the Alexandria database"}, "values": {"unscreened_plasma_energy_of_free_electrons_eV": 5.44, "least_unscreened_plasma_energy_over_polarisations_eV": 3.92, "polarisation_of_plasmon_and_onset": "in the direction in which the crystal conducts best", "lowest_plasmon_eV": 12.06, "interband_onset_eV": null, "reflectance_percent": {"450 nm": 42, "550 nm": 43, "633 nm": 45, "650 nm": 48}, "permittivity_at_633_nm": {"ε1": -1.6, "ε2": 8.8}, "dip_in_reflectance": {"wavelength_nm": 600, "reflectance_percent": 41}, "interband_ε2": {"0.5 eV": 28, "0.75 eV": 33, "1 eV": 26, "1.25 eV": 17, "1.5 eV": 11, "2 eV": 8.6, "3 eV": 12, "5 eV": 4.4}, "plasmonic_quality_−ε1/ε2_at_633_nm": 0.18, "colour_CIELAB": {"L*": 72, "a*": -1, "b*": 1, "C*": 1}, "sunlight_absorbed_by_an_opaque_piece_percent": 40, "daylight_through_a_10_nm_film_percent": 37, "width_of_hyperbolic_range_eV": 0.0, "absorption_of_a_small_sphere_in_water_um2_per_um3": {"400 to 700 nm": 21, "700 to 1350 nm": 7.2}, "mean_interband_ε2_from_800_to_2500_nm": 23}, "ground_state": {"method": "r²SCAN", "program": "dft", "energy_above_hull_meV_per_atom": 5, "magnetic_order": "none"}, "notes_on_the_results": {"notes": ["The free electrons' plasma energy is 5.44 eV (6.6 along b, 5.4 at 43° from c and 3.9 at 30° from a). The plasmon is given for light polarised in the direction in which the crystal conducts best. That polarisation's ε₁ first rises through zero at 1.99 eV, but with an ε₂ of 8.0 that is too damped to count as a plasmon. The lowest zero that is sharp, or has little loss, is the plasmon at 12.06 eV.", "Up to 8 eV, the mean ε₂ of the transitions between bands has a local peak of 18 at 3.6 eV. For light polarised in the direction in which the crystal conducts best, the ε₂ of the transitions between bands is already over 1 at 0.3 eV, the lowest energy that is looked at, so no onset is given. A clear window, in which it stays under 1 just above the plasmon, is looked for only where the plasmon lies under 5 eV.", "At 633 nm, by axis, ε is −3.9 + 8.5i at 29° from c, −1.0 + 7.7i along b and 0.14 + 10i at 16° from a. Depending on the polarisation, the reflectance runs from 41 to 51%, a contrast of 10 points.", "Between 0.5 and 5 eV, a small sphere of it in water absorbs with its most prominent peak at 1.92 eV, where its cross-section for each volume is 23 μm² per μm³ and ε is −2.2 + 7.6i for the polarisation that absorbs most. By 5 eV that cross-section has risen further, to 97. The sphere's plasmon needs ε₁ near −3.5 and a small ε₂.", "From 2.35 eV to 3.64 eV, ε₁ is negative for one polarisation and positive for another, and that is the widest of several such stretches. But to count as hyperbolic it has to be larger in size than ε₂ in both, and no such range is 0.05 eV wide. Within that stretch it comes nearest at 3.48 eV, where ε is −5.6 + 16i along b and 5.9 + 17i at 32° from a."]}, "run_times": {"this_property": ["r²SCAN single point with independent-particle optics (10 atoms, 420 k-points, 210-point k-mesh for the optics, 82 bands, k·p interpolation between the k-points): 14 s on 16 vCPUs (AMD EPYC)."]}}